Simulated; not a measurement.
{"molecule": "SiFBrI2", "what": "The cross section and rate for the ionisation of bromofluorodiiodosilane by electrons, with its polarisability, in the gas", "formula": "BrFI2Si", "about": "Each species is calculated as one molecule in vacuum, in its lowest form found. Molecules are chosen to fill series, and some have never been made.", "series": ["The ions of SiBrI2X, in the gas", "The ions of SiFI2X, in the gas", "The ions of SiFBrX2, in the gas", "The ions of SiFBrIₙ, in the gas"], "method": {"structure": "The lowest form found of the neutral, a singlet, from starts that the learned potential OrbMol-v2 proposed. It was relaxed in ωB97X-D3(BJ), in PySCF.", "cross_section": "The binary-encounter-Bethe (BEB) model of Kim and Rudd (Phys. Rev. A 50, 3954), a formula with no fitted constant, on the binding and kinetic energies of Hartree–Fock orbitals from PySCF 2.15.1. Those are in def2-TZVP. The level with the largest share (92%) of the orbital that ωB97X-D3(BJ)'s ion lacks is moved to ωB97M-V's vertical ionisation energy, as is any that lies above that, and the others keep Hartree–Fock's energies, which are often too deep. The rates depend strongly on those levels, so they're rougher than the peak. It's the total over all the ions that a collision gives, but leaves out excitation followed by autoionisation. Orbitals of like energies are listed together. Atoms beyond Ne have that basis uncontracted, and SBKJC core potentials, after Huo and Kim (Chem. Phys. Lett. 319, 576). Ionisation from those cores is left out.", "on_G₀W₀'s_levels": "The same sum, on ωB97X-D3(BJ)'s orbitals in that basis, with their binding energies from PySCF's G₀W₀ (density-fitted, by analytic continuation), and with no level moved. Each estimates a band of the photoelectron spectrum, without spin–orbit coupling, though beyond about 20 eV a real band often breaks up into satellites. Levels that DFT puts deeper than 40 eV only keep DFT's energies, and are marked so. A level's make-up is Löwdin's, in the free atoms' orbitals.", "dipole_and_polarisability": "ωB97M-V without its VV10 term, in PySCF, with all electrons in x2c-TZVPPall and diffuse functions. The polarisability is the electronic part alone, from the dipole in small static fields."}, "checks_against_measurements": ["On 13 measured peak cross sections of main-group molecules (etchants, CO2 and halides of Si, Ga, Ge and Sn), BEB on Hartree–Fock's levels is off by a mean of 1.54 Å² (20.6%), and it misses the limits that were set beforehand (20% in values, 50% in their differences, and 85% of those with the right sign). Its mean signed error is -9.8%, and its largest is 3.71 Å². Its differences between related molecules are 38% off, and 10 of the 11 that are clearly not zero have the right sign. On those 13, BEB on G₀W₀'s levels is off by 22.7%, and misses the limits too. On 7 more (alcohols, oxides of nitrogen and C2H2), which are too few to judge, the two are off by 12.5% and 20.6%, or 16.1% and 19.5% with a rough value for SiMe4.", "The rates, and the cross sections away from the peak, aren't checked.", "On 240 measured photoelectron bands up to 20 eV, of 50 small closed-shell molecules with no metal (matched in order), G₀W₀ is off by a mean of 0.24 eV (1.6%) and at most 1.0 eV, which passes the limit of 3% that was set beforehand. On 58 measured first bands of closed shells, many with heavy atoms, G₀W₀ is off by a mean of 0.15 eV (1.3%) and at most 0.5 eV, which passes the limit of 3% that was set beforehand. Radicals' aren't checked.", "On 16 measured polarisabilities (of hydrides, halides, three metallocenes and OsO4), ωB97M-V is off by a mean of 0.31 Å³ (3.6%), which passes the limit of 6% that was set beforehand, as do its trends. It had no case like this one, so this counts as unchecked."], "vertical_ionisation_energy_eV": {"ωB97M-V": 9.84, "PBE0-D3(BJ)": 9.52, "r²SCAN-D4": 9.36, "B2GP-PLYP-D3(BJ)": 9.69, "CCSD(T)": 9.82}, "Hartree–Fock_orbitals_[binding_eV,kinetic_eV,electrons]": [[10.4, 14.4, 2, "moved to the ionisation energy"], [10.7, 14.4, 2], [11.0, 14.6, 2], [11.4, 13.5, 2], [11.8, 17.7, 2], [12.5, 17.9, 2], [13.5, 17.2, 2], [13.8, 19.7, 2], [16.7, 23.5, 2], [19.1, 77.6, 4], [21.2, 66.6, 2], [25.0, 10.7, 2], [25.8, 11.0, 2], [29.2, 12.8, 2], [44.2, 102.2, 2], [716.2, 1013.4, 2]], "BEB_cross_section_Å²": {"10 eV": 0.0323, "12 eV": 0.934, "15 eV": 3.69, "20 eV": 7.84, "30 eV": 12.9, "50 eV": 16.3, "70 eV": 16.5, "100 eV": 15.4, "200 eV": 11.6, "500 eV": 6.59, "1000 eV": 3.94}, "its_peak": {"eV": 62, "Å²": 16.6}, "BEB_rate_coefficient_for_Maxwellian_electrons_m³_per_s": {"kT = 2 eV": {"value": 5.5e-16, "with_the_methods'_highest_and_lowest_ionisation_energies": [5.5e-16, 6.2e-16]}, "kT = 3 eV": {"value": 4.5e-15, "with_the_methods'_highest_and_lowest_ionisation_energies": [4.5e-15, 4.9e-15]}, "kT = 5 eV": {"value": 2.8e-14, "with_the_methods'_highest_and_lowest_ionisation_energies": [2.8e-14, 2.9e-14]}, "kT = 10 eV": {"value": 1.3e-13, "with_the_methods'_highest_and_lowest_ionisation_energies": [1.3e-13, 1.4e-13]}}, "on_G₀W₀'s_levels": {"G₀W₀_levels_[binding_eV,kinetic_eV,electrons,make-up]": [[10.1, 14.8, 2, "94% I 5p"], [10.3, 15.1, 2, "91% I 5p"], [10.6, 15.7, 2, "76% I 5p, 21% Br 4p"], [10.9, 14.2, 2, "90% I 5p"], [11.3, 18.3, 2, "53% Br 4p, 42% I 5p"], [11.8, 18.6, 2, "74% Br 4p"], [12.8, 21.4, 2, "42% I 5p, 29% Br 4p"], [13.0, 25.0, 2, "36% Br 4p, 33% I 5p"], [15.5, 35.1, 2, "28% F 2p, 22% I 5p"], [16.6, 71.8, 4, "82% F 2p"], [18.8, 57.3, 2, "60% F 2p"], [21.6, 10.8, 2, "84% I 5s"], [22.4, 10.8, 2, "73% I 5s"], [25.0, 13.0, 2, "79% Br 4s"], [37.8, 102.3, 2, "86% F 2s"], [674.5, 1012.8, 2, "100% F 1s", "DFT's"]], "BEB_cross_section_Å²": {"12 eV": 1.21, "15 eV": 4.27, "20 eV": 8.73, "30 eV": 14.3, "50 eV": 17.8, "70 eV": 18.0, "100 eV": 16.8, "200 eV": 12.6, "500 eV": 7.13, "1000 eV": 4.25}, "its_peak": {"eV": 62, "Å²": 18.1}, "BEB_rate_coefficient_for_Maxwellian_electrons_m³_per_s": {"kT = 2 eV": 6.5e-16, "kT = 3 eV": 5.2e-15, "kT = 5 eV": 3.2e-14, "kT = 10 eV": 1.5e-13}, "agreement": "Its first level, at 10.05 eV, is within 1% of ωB97M-V's vertical ionisation energy without its spin–orbit shift. Its peak is 9% above that on Hartree–Fock's levels, and its rate at kT = 3 eV is 15% above theirs."}, "in_ωB97M-V": {"dipole_moment_D": 0.9, "mean_polarisability_Å³": 16.9}, "atoms_in_ωB97X-D3(BJ)_Å": "Si 0.000 0.000 0.000; F 1.160 -0.871 -0.644; Br 0.724 2.052 0.167; I -0.496 -0.890 2.158; I -1.902 -0.100 -1.439", "run_times": ["ωB97X-D3(BJ) relaxations of a neutral species, with its vibrations, and its single points in four functionals and with spin–orbit coupling, and its ions at that structure, its Hartree–Fock orbitals and its dipole in small fields, in PySCF (5 atoms): 463 s on 8 vCPUs (AMD EPYC).", "ωB97X-D3(BJ) single points of a neutral and its cation, with the neutral's Hartree–Fock orbitals and G0W0 levels, in PySCF (5 atoms): 93 s on 8 vCPUs (Intel Xeon)."]}